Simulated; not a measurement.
{"formula": "La3Zn4Ga2", "space_group": "C2/m", "property": "orbital make-up of the electronic states", "method": {"name": "r²SCAN, with Löwdin's projections of the states", "program": "our DFT code", "known_error": "In our tests on 61 crystals, our DFT code and VASP agreed within 0.05 eV on a centre and 1 point on a share nine times in ten, but another choice of orbitals often changes a share by 10 to 60% of itself, and typically moves a centre by 0.1 eV, or by 0.3 for an early metal's d and 0.7 for a metal's p."}, "notes": ["Our DFT code projects the states on free atoms' orbitals, made orthogonal by Löwdin's method, and our own script averages over energy, so counts and shares are approximate.", "A shell's centre is the mean energy of the middle 80% of its filled states, over all its element's atoms, and its marks are the means around their 10% and 90% points. Its count includes its share of the bonds, so a formally empty shell has one too.", "In our tests against measurement (in arXiv:1505.05245 and arXiv:2007.11150), r²SCAN put the d states of Zn and Cd 1.6 to 3.2 eV too high.", "Energies are from the Fermi level, and states are counted down to −12 eV, or −17 for La 5d, Zn 3d, Ga 4s and Ga 4p. A shell may have gaps between its marks, so its centre is a mean and needn't be a level. Weight in a distant band can pull a mark far out, and the centre too.", "Densities of states are of both spins, and are converged to about 5%, except beside narrow peaks and in dips. Those at the Fermi level are averaged over about 0.1 eV, so beside a steep edge they take in its tail.", "The rest of the states lies in shells that aren't named, such as most elements' outer s, or in no orbital, as between the atoms. Most metals' empty p shells aren't projected on, so their neighbours' counts and shares take in part of that weight.", "The d shell of La is wide enough to take in part of the neighbours' states, so its weight in the filled states and at the Fermi level can be too high.", "The f shell of La is empty in the free atom, so its count is mixed in from other states, and its weight in the filled states and at the Fermi level depends much on the projection."], "caution": "The crystal's structure or ground state is in some doubt; see the notes after the results.", "structure": {"cell": {"a": 11.102, "b": 4.519, "c": 8.802, "beta": 108.32}, "sites": [["La", "2a", 0, 0, 0], ["La", "4i", 0.3314, 0, 0.3329], ["Zn", "4i", 0.0574, 0, 0.3925], ["Zn", "4i", 0.2841, 0, 0.9519], ["Ga", "4i", 0.3934, 0, 0.7261]], "relaxed_in": "r²SCAN", "starting_structure": "a calculated one from the Alexandria database"}, "values": {"filled_shells": {"La 5d": {"electrons_per_atom": 2.4, "centre_eV": -1.86, "lower_mark_eV": -5.8, "upper_mark_eV": -0.2}, "La 4f": {"electrons_per_atom": 0.1, "centre_eV": -1.23, "lower_mark_eV": -4.6, "upper_mark_eV": -0.2}, "Zn 3d": {"electrons_per_atom": 9.9, "centre_eV": -7.27, "lower_mark_eV": -7.6, "upper_mark_eV": -7.0}, "Ga 4s": {"electrons_per_atom": 1.3, "centre_eV": -6.07, "lower_mark_eV": -7.7, "upper_mark_eV": -3.0}, "Ga 4p": {"electrons_per_atom": 2.8, "centre_eV": -1.6, "lower_mark_eV": -4.7, "upper_mark_eV": -0.3}}, "states_at_the_fermi_level_per_eV_per_atom": 0.59, "mean_states_per_eV_per_atom_in_ranges_from_the_fermi_level": {"−1.5 to 0 eV": 0.72, "−0.3 to 0 eV": 0.73, "0 to 0.3 eV": 0.6, "0 to 1.5 eV": 0.54}, "shares_at_the_fermi_level_percent": {"La 5d": 59, "Ga 4p": 16, "La 4f": 5, "Zn 3d": 1, "the rest": 19}, "states_at_the_fermi_level_per_eV_per_atom_of_its_element": {"La 5d": 1.04, "La 4f": 0.082, "Zn 3d": 0.011, "Ga 4s": 0.012, "Ga 4p": 0.41}}, "ground_state": {"method": "r²SCAN", "program": "our DFT code", "energy_above_hull_meV_per_atom": 28, "magnetic_order": "ferromagnetic"}, "notes_on_the_results": {"notes": ["Within 1.5 eV of the Fermi level the density of states, per eV and atom and averaged over about 0.1 eV, is highest (0.96) at −0.35 eV. It stays above half of that from −1.58 to +1.18 eV, which reaches beyond those 1.5 eV. Within 1.5 eV of the Fermi level it is lowest (0.31) at +1.40 eV.", "The remaining notes are on the crystal's structure and ground state.", "DFT often gives a metal weak moments that the real one lacks, so this one's may not be real."]}, "run_times": {"this_property": ["Our DFT code, r²SCAN single point with density of states (9 atoms, 405 k-points, 2,048-point k-mesh for the density of states, spin-polarised): 1.9 min on 16 vCPUs (AMD EPYC)."]}}